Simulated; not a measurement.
{"formula": "La2RhAu3Ge4", "space_group": "P-4m2", "property": "Bader charges", "method": {"name": "r²SCAN, with Bader's analysis of the density", "program": "our DFT code", "known_error": "In our tests on over 100 crystals, our DFT code's and VASP's mean charges of an element differed by 0.01 e in the median, and by about 0.3 e at most, in perchlorates, where our DFT code's match a calculation with all the electrons."}, "notes": ["Sites are numbered by element in the order of the structure's list, and are given only where an element's atoms differ by 0.05 e or more.", "A Bader charge is not an oxidation state: in a salt it's usually smaller, and in an alloy it also counts how the atoms share the space.", "Our own script averages the atoms' charges, and gives any maximum of the density on a bond between two like atoms of a non-metal or metalloid to those atoms.", "Electrons between the atoms, as in an electride, count as an atom's unless the density has a maximum there.", "The values leave out spin–orbit coupling."], "structure": {"cell": {"a": 4.422, "c": 10.463}, "sites": [["La", "2g", 0, 0.5, 0.2437], ["Rh", "1a", 0, 0, 0], ["Au", "1b", 0.5, 0.5, 0], ["Au", "2g", 0, 0.5, 0.634], ["Ge", "1c", 0.5, 0.5, 0.5], ["Ge", "1d", 0, 0, 0.5], ["Ge", "2g", 0, 0.5, 0.8767]], "relaxed_in": "r²SCAN", "starting_structure": "a calculated one from the Alexandria database"}, "values": {"mean_charges_e": {"La": 1.64, "Rh": -0.66, "Au": -0.97, "Ge": 0.07}, "charges_of_unlike_sites_e": {"Au1": -0.83, "Au2": -1.04, "Ge1": 0.11, "Ge2": 0.1, "Ge3": 0.04}, "mean_basin_volumes_Å3": {"La": 22.0, "Rh": 20.3, "Au": 23.5, "Ge": 17.4}}, "ground_state": {"method": "r²SCAN", "program": "our DFT code", "energy_above_hull_meV_per_atom": 59, "magnetic_order": "none"}, "run_times": {"this_property": ["Our DFT code, r²SCAN single point with Bader charges (10 atoms, 432 k-points): 43 s on 4 vCPUs (AMD EPYC)."]}}